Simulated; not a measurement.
{"formula": "HfZrO4", "space_group": "P2_1", "property": "core-level binding energy in X-ray photoemission", "of": {"line": "O 1s"}, "method": {"name": "HSE06 without the valence electrons' spin–orbit coupling, with a core electron taken out of one atom in a supercell of 48 atoms, and the valence electrons relaxed (ΔSCF)", "program": "dft", "known_error": "In our tests without moments, this calculation in HSE06 missed 25 measured lines of B to Ti by 0.45 eV on average, mostly on the low side."}, "notes": ["The hole leaves the supercell charged. The DFT code adds 0.52 eV for its periodic images, with the electrons' permittivity of 4.8 to 5.0 that it gives in r²SCAN.", "Counted from the valence band's top, an energy tells as much of that top as of the atom's charge, and a spectrum that is counted from the Fermi level would lie higher.", "The sites of O are numbered as the structure lists them, and a value without a site is the mean over its atoms.", "The energies are the calculation's own, with no measured line to set their scale. In the supercell, the DFT code's search for a lower state of the electrons was off. Satellites, vibrations and surfaces are left out.", "The remaining notes are on the crystal's structure and ground state.", "The gap in r²SCAN is typically 20 to 30% too narrow, by our tests."], "structure": {"cell": {"a": 5.051, "b": 5.078, "c": 5.267, "beta": 90.03}, "sites": [["Hf", "2a", 0.2324, 0, 0.032], ["Zr", "2a", 0.2341, 0.5011, 0.4687], ["O", "2a", 0.0367, 0.2498, 0.7327], ["O", "2a", 0.0386, 0.7501, 0.7709], ["O", "2a", 0.428, 0.1387, 0.3662], ["O", "2a", 0.4338, 0.6433, 0.133]], "relaxed_in": "r²SCAN", "starting_structure": "an ordered model of a disordered alloy, made by putting other elements into a structure from the Materials Project or the Crystallography Open Database and relaxing it with the learned potential PET-OMat"}, "values": {"binding_energy_from_the_valence_band_top_eV": 526.54, "binding_energy_from_the_valence_band_top_by_site_eV": {"O1": 526.76, "O2": 526.77, "O3": 526.31, "O4": 526.3}, "counted_from": "the valence band's top"}, "ground_state": {"method": "r²SCAN", "program": "dft", "energy_above_hull_meV_per_atom": 19, "magnetic_order": "none"}, "notes_on_the_results": {"notes": ["The same calculation in plain r²SCAN gives a mean of 527.94 eV. Part of that difference is the core's own, and alike in all of the element's crystals."]}, "run_times": {"this_property": ["HSE06 single point (12 atoms, 32 k-points): 19 s on 16 vCPUs (AMD EPYC).", "r²SCAN DFPT permittivity and Born charges with their ground state (12 atoms, 90 k-points, 90-point k-mesh for the density and further k-points of its own for the field's response): 8 s on 16 vCPUs (AMD EPYC).", "pydefect, image-charge correction: 2 s on 4 vCPUs (AMD EPYC).", "HSE06 ΔSCF core-level binding energy from a ground state and a spin-polarised core-hole run, 4 runs (48 atoms, 2×2×2 k-mesh): 20 to 25 min each on 16 vCPUs (AMD EPYC), summing to 88 min.", "r²SCAN single point (12 atoms, 32 k-points): 10 s on 4 vCPUs (AMD EPYC).", "r²SCAN ΔSCF core-level binding energy from a ground state and a spin-polarised core-hole run, 4 runs (48 atoms, 2×2×2 k-mesh): 35 to 40 s each on 16 vCPUs (AMD EPYC), summing to 2.5 min.", "Together these used 24 vCPU-hours."]}}